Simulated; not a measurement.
{"series": "Knocking Ta, kicked with any ligands of its own, off Ta, along the normal", "what_changes": "the face and its ending, and with them the slab", "about": "These values are gathered from the members' own records, and the series may have further members that aren't given here. A pair of members is compared in the methods that have both. The methods disagree on it if two put it in opposite orders, each by more than any stated margin, and it's otherwise too close to tell if one is within that margin. Signs are counted likewise. A percentage is null where the mean size is within the margin. Agreement between methods doesn't show that they're right.", "quantities": [{"quantity": "the least kick that takes it off, in eV", "methods_and_checks": ["Molecular dynamics in r²SCAN in VASP, on few k-points, with each threshold found to within 3%. Where surfaces are compared, each has one site, chosen for its few bonds to the host, and beside a foreign atom if any is. It needn't be the easiest site. A group's atoms all get the same velocity, and the threshold for a recoil of just one of them could be quite different. A sample was searched again in other functionals. Three thresholds in r²SCAN were checked against electron-beam damage. A threshold's largest part is the energy to free an atom, which was checked by 24 elements' cohesive energies, without zero-point or spin–orbit terms. In r²SCAN those are a mean of 0.36 eV (6%) off, and the differences between elements 0.51 eV (25%), of which 94% have the right sign. The three thresholds meet the marks that were set beforehand, but those differences miss theirs, of 20%, so a comparison between elemental solids is rough."], "members": [{"member": "bare Ta(100): Ta from atom 48, with 9 bonds to Ta", "note": "Its own record lists doubts.", "r²SCAN": 9.37}, {"member": "bare Ta(110): Ta from atom 48, with 10 bonds to Ta", "note": "Its own record lists doubts.", "r²SCAN": 10.4}]}, {"quantity": "the frozen removal energy, in eV", "methods_and_checks": ["In VASP, on few k-points. The energy to take the kicked atoms far away with every atom frozen, theirs and the slab's, as single points on the r²SCAN structure. The slab and the free atoms are each neutral, and each the lowest that a few starting spins led to. The other methods start from r²SCAN's electronic states, and only rVV10 has long-range dispersion. Nothing relaxes, so it's more than a desorption energy. It can't be measured."], "members": [{"member": "bare Ta(100): Ta from atom 48, with 9 bonds to Ta", "note": "Its own record lists doubts.", "r²SCAN": 8.95, "r²SCAN+rVV10": 9.34, "PBEsol": 9.96, "RPBE": 8.28}, {"member": "bare Ta(110): Ta from atom 48, with 10 bonds to Ta", "note": "Its own record lists doubts.", "r²SCAN": 9.81, "r²SCAN+rVV10": 10.2, "PBEsol": 10.95, "RPBE": 9.13}], "agreement": {"margin": 0.1, "all methods": {"on_each_member's_sign": {"agree": 2, "disagree": 0}, "on_each_pair's_order": {"agree": 1, "disagree": 0}}, "r²SCAN+rVV10 against r²SCAN": {"on_each_member's_sign": {"agree": 2, "disagree": 0}, "on_each_pair's_order": {"agree": 1, "disagree": 0}, "mean_difference": 0.39, "mean_absolute_difference_as_percent_of_the_mean_size": 4.2, "mean_absolute_difference_in_changes_between_members_as_percent_of_their_mean_size": 0.0}, "PBEsol against r²SCAN": {"on_each_member's_sign": {"agree": 2, "disagree": 0}, "on_each_pair's_order": {"agree": 1, "disagree": 0}, "mean_difference": 1.08, "mean_absolute_difference_as_percent_of_the_mean_size": 11.5, "mean_absolute_difference_in_changes_between_members_as_percent_of_their_mean_size": 15.1}, "RPBE against r²SCAN": {"on_each_member's_sign": {"agree": 2, "disagree": 0}, "on_each_pair's_order": {"agree": 1, "disagree": 0}, "mean_difference": -0.675, "mean_absolute_difference_as_percent_of_the_mean_size": 7.2, "mean_absolute_difference_in_changes_between_members_as_percent_of_their_mean_size": 1.2}}}]}